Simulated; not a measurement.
{"formula": "Na2N2O3·H2O", "space_group": "Pbcm", "property": "relaxed structure and formation energy", "method": {"name": "r²SCAN", "program": "dft", "known_error": "On oxides and halides in our tests, it missed measured formation enthalpies by 0.07 eV per atom and volumes by 1% on average. Its competing phases and elements may have used any of our builds. Put on one zero, their energies agreed within 0.13 meV per atom in nine of ten, but about one magnetic run in fifty ended in another state."}, "notes": ["The hull is built from a list of measured and predicted phases of these elements, in the same method. Most of those were relaxed by a learned potential and then loosely by DFT, which in a few left the potential's cell as it was.", "The formation energy leaves out zero-point energy, which matters with so much hydrogen.", "A label such as Na1 counts that element's sites, in the structure's order.", "The formation energy is relative to bcc Na, N₂ molecules, H₂ molecules and O₂ molecules.", "Our list of phases has no other structure of this formula, so none was compared.", "The gap in r²SCAN is typically 20 to 30% too narrow, by our tests."], "values": {"formation_energy_eV_per_atom": -0.901, "energy_above_hull_meV_per_atom": 152, "cohesive_energy_eV_per_atom": 3.68, "band_gap_eV": 3.36, "gap_is_direct": false, "least_direct_gap_eV": 3.42, "density_g_per_cm3": 2.3, "volume_Å3_per_atom": 10.12, "magnetic_order": "none", "dimensions_of_bonding": 3, "is_polar": false, "nearest_neighbours_Å": {"H–O": 0.98, "N–N": 1.28, "N–O": 1.31, "Na–O": 2.34}, "neighbours": {"Na1": "6 O (2 at 2.34, 2 at 2.42 and 2 at 2.46 Å) [NaO₆ octahedron, angles 80 to 100°]", "Na2": "7 O at 2.46 to 2.57 Å", "N1": "1 N at 1.28 Å and 1 O at 1.33 Å (N–N–O 113°)", "N2": "1 N at 1.28 Å and 2 O at 1.31 Å", "H": "1 O at 0.98 Å, facing 1 O at 1.77 Å (O–H···O 167°)", "O1": "2 H at 0.98 Å (99° apart) and 3 Na (2 at 2.46 and 1 at 2.57 Å)", "O2 and O3": "1 N at 1.31 to 1.33 Å and 4 Na at 2.34 to 2.53 Å", "O4": "1 N at 1.31 Å and 2 Na at 2.56 Å"}, "shortest_distances_of_other_pairs_Å": {"Na–Na": 3.19}, "lowest_mixture_of_other_formulas": [{"formula": "NaNO3", "space_group": "R-3c", "share_of_atoms": 0.4, "formation_energy_eV_per_atom": -1.001, "structure_is_from": "the Materials Project"}, {"formula": "NaOH·H2O", "space_group": "Pbca", "share_of_atoms": 0.24, "formation_energy_eV_per_atom": -1.269, "structure_is_from": "the Materials Project"}, {"formula": "NaOH", "space_group": "Pbcm", "share_of_atoms": 0.24, "formation_energy_eV_per_atom": -1.439, "structure_is_from": "the Materials Project"}, {"formula": "N2", "space_group": "Pa-3", "share_of_atoms": 0.12, "formation_energy_eV_per_atom": -0.016, "structure_is_from": "the Materials Project"}], "energy_above_that_mixture_meV_per_atom": 152}, "structure": {"cell": {"a": 6.312, "b": 9.654, "c": 6.644}, "sites": [["Na", "4a", 0, 0, 0], ["Na", "4c", 0.3311, 0.25, 0], ["N", "4d", 0.3861, 0.5244, 0.25], ["N", "4d", 0.4266, 0.973, 0.25], ["H", "8e", 0.1765, 0.7229, 0.6052], ["O", "4c", 0.9241, 0.25, 0], ["O", "4d", 0.2353, 0.4275, 0.25], ["O", "4d", 0.2641, 0.0574, 0.25], ["O", "4d", 0.3924, 0.8392, 0.25]], "relaxed_in": "r²SCAN", "before_relaxation": {"source": "a measured one from the Crystallography Open Database", "space_group": "Pbcm", "cell": {"a": 6.359, "b": 9.765, "c": 6.667}, "sites": [["Na", "4a", 0, 0, 0], ["Na", "4c", 0.3382, 0.25, 0], ["N", "4d", 0.3903, 0.5274, 0.25], ["N", "4d", 0.4265, 0.9773, 0.25], ["H", "8e", 0.1373, 0.7282, 0.6015], ["O", "4c", 0.9267, 0.25, 0], ["O", "4d", 0.2386, 0.4312, 0.25], ["O", "4d", 0.2644, 0.0621, 0.25], ["O", "4d", 0.3918, 0.8451, 0.25]]}}, "measured": ["Measured at an unlisted temperature: a = 6.359 Å, b = 9.765 Å and c = 6.667 Å (Hope and Sequeira, Inorganic Chemistry 12, 286, 1973; COD 4343665). The relaxed volume is 2.2% smaller. In the measured cell, the relaxed fractional coordinates put every atom but H within 0.06 Å of its measured place, and every H within 0.26 Å. A measured place of H is often rough, above all where it was found with X-rays, which hardly see H and put it too near the atom that it is bonded to."], "notes_on_the_results": {"notes": ["DFT reaches this structure both by itself and after a learned potential has taken the relaxation's first steps. No distortion of lower symmetry was looked for, except any that an order of spins or orbitals brings, so the crystal may be unstable against one.", "Through its 6 O, Na1 shares faces with 2 Na, edges with 2 Na, and corners with 6 Na (Na–O–Na 137 to 158°). Through its 7 O, Na2 shares faces with 4 Na, and corners with 4 Na. That count leaves out N.", "The relaxed crystal is itself among the listed phases, one from the Materials Project, and the Materials Project or the COD lists a sample in its space group.", "No moments survive from a start with parallel spins.", "The band gap is indirect, from Γ to a point near k = (0.43, 0.01, 0.3). The least direct gap lies at Γ. Here k is in the reciprocal axes of the conventional cell."]}, "run_times": {"relaxation_and_ground_state": ["The learned potential PET-MAD, first guess at the structure, which DFT may not use (40 atoms): 25 s on 4 vCPUs (AMD EPYC).", "r²SCAN single point, 3 runs (40 atoms): from 9 s (96 k-points) to 11 s (24 k-points, spin-polarised) on 16 vCPUs (AMD EPYC), summing to 30 s.", "r²SCAN relaxation, 2 runs (40 atoms): 13 s (24 k-points, 8 steps) and 14 s (18 k-points, 9 steps) on 16 vCPUs (AMD EPYC).", "r²SCAN single point with band energies, 3 runs (40 atoms, 24 k-points): from 7 s (bands at 10 k-points) to 10 s (bands at 67 k-points) on 16 vCPUs (AMD EPYC), summing to 25 s.", "Together these used 24 vCPU-minutes."]}}